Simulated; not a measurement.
{"formula": "PrFeSi2", "space_group": "Cmcm", "property": "Bader charges", "method": {"name": "r²SCAN, with Bader's analysis of the density", "program": "our DFT code", "known_error": "In our tests on ten compounds of lanthanides with 4f in the core, our DFT code's charge on the lanthanide was 0.03 to 0.08 e higher than VASP's, and no other element's differed by more."}, "notes": ["Sites are numbered by element in the order of the structure's list, and are given only where an element's atoms differ by 0.05 e or more.", "A Bader charge is not an oxidation state: in a salt it's usually smaller, and in an alloy it also counts how the atoms share the space.", "Our own script averages the atoms' charges, and gives any maximum of the density on a bond between two like atoms of a non-metal or metalloid to those atoms.", "Electrons between the atoms, as in an electride, count as an atom's unless the density has a maximum there.", "The remaining notes are on the crystal's structure and ground state.", "Pr is calculated as trivalent, with its 4f electrons held in the core, so their moment and levels are left out. Its PAW file is pslibrary's, regenerated with an added f projector that was set by agreement with VASP.", "r²SCAN can give a metal moments that are too large, or that the real one lacks, and can choose the wrong order."], "caution": "The crystal's structure or ground state is in some doubt; see the notes after the results.", "structure": {"cell": {"a": 4.156, "b": 17.133, "c": 4.057}, "sites": [["Pr", "4c", 0, 0.1042, 0.25], ["Fe", "4c", 0, 0.7496, 0.25], ["Si", "4c", 0, 0.3172, 0.25], ["Si", "4c", 0, 0.4632, 0.25]], "relaxed_in": "r²SCAN", "starting_structure": "a measured one from the Crystallography Open Database"}, "values": {"mean_charges_e": {"Pr": 1.47, "Fe": -0.11, "Si": -0.68}, "charges_of_unlike_sites_e": {"Si1": -0.54, "Si2": -0.83}, "mean_basin_volumes_Å3": {"Pr": 19.8, "Fe": 13.8, "Si": 19.3}}, "ground_state": {"method": "r²SCAN", "program": "our DFT code", "energy_above_hull_meV_per_atom": 0, "magnetic_order_without_4f_moments": "antiferromagnetic"}, "notes_on_the_results": {"notes": ["The remaining notes are on the crystal's structure and ground state.", "In its magnetic order, a distortion strains the crystal by up to 0.8%, which is averaged out in the structure that is given."]}, "run_times": {"this_property": ["Our DFT code, r²SCAN single point with Bader charges (16 atoms, 350 k-points, spin-polarised): 1.7 min on 16 vCPUs (AMD EPYC)."]}}